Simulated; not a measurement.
{"formula": "VCl3", "space_group": "P-1", "property": "phonon spectrum", "method": {"name": "harmonic phonons by finite displacements in r²SCAN+U+rVV10", "program": "The DFT code for the forces and phonopy 4.13 for the interpolation, with our own scripts for the force constants and sums", "known_error": "In our tests of r²SCAN on magnetic insulators, mostly with a U, the highest optical frequency at Γ, without any longitudinal shift, was typically 1% from the measured one and at worst 35% (17 crystals), and the entropy, which lacks the spins' part, up to 22% too low (4)."}, "notes": ["The force constants are from frozen waves at 8 distinct wavevectors, on a superlattice that is at least 12 Å across.", "The LO–TO splitting is from Born charges and ε∞ found by perturbation theory with PBEsol+U, on the crystal as relaxed in PBEsol+U, with a U of 2.4 eV on V, so the longitudinal modes and the highest frequency are less sure than the rest.", "The optical frequencies at Γ are without the shift of the longitudinal modes.", "The sums over the modes are given whether or not the crystal survives to each temperature, and leave out anharmonicity, thermal expansion and the spins' part.", "An instability between the calculated wavevectors could be missed, as could a weak one to a uniform strain.", "The Debye temperature is that of a Debye spectrum with the same mean frequency, and can lie far from the usual one, which rests on the sound waves.", "The dispersion's lines are in the reciprocal axes of the conventional cell, and run from Γ up to the wave that doubles the primitive cell. A point with * is interpolated, which is least sure for the lowest branches, and can make a real mode imaginary. At ζ = 0 the longitudinal modes have their shift for that direction.", "Wavevectors q are in the reciprocal axes of the conventional cell.", "The remaining notes are on the crystal's structure and ground state.", "In our tests on five chlorides and bromides, the gap in r²SCAN with a U was up to 1.5 eV too narrow.", "r²SCAN+U+rVV10 can choose the wrong magnetic order, or give one to a crystal that really has none.", "With a U, an order of the d orbitals can distort a crystal far more than it really does."], "caution": "Some of these results are doubtful; see the notes after them.", "values": {"has_imaginary_modes": false, "highest_frequency_cm-1": 393, "optical_frequencies_at_gamma_cm-1": [98, 103, 118, 140, 148, 159, 165, 193, 206, 224, 233, 236, 246, 277, 280, 286, 293, 314, 330, 342, 366], "highest_longitudinal_frequency_at_gamma_cm-1": 393, "frequencies_at_zone_boundary_cm-1": {"q = (0, 0, 1/2)": [28, 28, 59, 99, 104, 115, 138, 146, 154, 161, 192, 205, 225, 235, 237, 247, 277, 279, 286, 287, 313, 332, 342, 392], "q = (1/2, 1/2, 1/2)": [50, 66, 76, 100, 120, 127, 129, 132, 139, 148, 174, 207, 228, 237, 240, 254, 277, 287, 292, 298, 329, 335, 353, 377], "q = (0, 1/2, 0)": [51, 66, 76, 107, 109, 115, 125, 135, 146, 153, 182, 194, 230, 232, 244, 250, 274, 289, 300, 305, 329, 340, 355, 358], "q = (1/2, 0, 1/2)": [52, 70, 76, 107, 110, 122, 125, 135, 144, 152, 177, 192, 231, 231, 245, 251, 273, 287, 300, 304, 327, 344, 349, 360], "q = (1/2, 0, 0)": [52, 68, 77, 106, 108, 116, 125, 135, 146, 153, 181, 194, 230, 232, 245, 251, 273, 287, 299, 300, 331, 338, 360, 367], "q = (0, 1/2, 1/2)": [52, 73, 76, 106, 108, 123, 126, 135, 144, 152, 176, 193, 230, 233, 246, 250, 273, 286, 298, 300, 332, 336, 361, 364], "q = (1/2, 1/2, 0)": [53, 70, 75, 101, 127, 129, 129, 134, 137, 144, 170, 205, 226, 238, 240, 255, 277, 289, 289, 298, 320, 341, 361, 371]}, "dispersion_cm-1": {"(ζ, 0, 0)": {"ζ = 0": [0, 0, 0, 98, 103, 118, 140, 148, 159, 167, 193, 206, 224, 234, 236, 246, 280, 284, 293, 306, 330, 337, 342, 387], "ζ = 1/8*": [13, 22, 39, 99, 103, 118, 135, 141, 163, 169, 190, 201, 225, 235, 237, 248, 277, 287, 292, 305, 332, 337, 344, 385], "ζ = 1/4*": [30, 40, 74, 101, 102, 119, 124, 130, 165, 168, 183, 194, 227, 235, 240, 250, 275, 290, 293, 303, 334, 336, 349, 379], "ζ = 3/8*": [47, 53, 91, 99, 109, 114, 119, 129, 156, 161, 180, 193, 229, 234, 244, 251, 273, 288, 297, 302, 331, 337, 355, 371], "ζ = 1/2": [52, 68, 77, 106, 108, 116, 125, 135, 146, 153, 181, 194, 230, 232, 245, 251, 273, 287, 299, 300, 331, 338, 360, 367]}, "(0, ζ, 0)": {"ζ = 0": [0, 0, 0, 98, 103, 118, 140, 148, 160, 166, 193, 206, 224, 233, 236, 246, 280, 284, 293, 307, 330, 342, 349, 369], "ζ = 1/8*": [13, 22, 39, 99, 103, 118, 136, 139, 162, 170, 191, 200, 226, 235, 237, 247, 277, 288, 292, 307, 330, 343, 349, 367], "ζ = 1/4*": [28, 41, 75, 100, 103, 120, 125, 128, 164, 171, 183, 194, 228, 235, 240, 249, 275, 291, 293, 306, 330, 345, 350, 363], "ζ = 3/8*": [46, 52, 91, 100, 110, 115, 118, 129, 156, 161, 181, 194, 230, 233, 242, 250, 274, 289, 298, 305, 329, 342, 353, 359], "ζ = 1/2": [51, 66, 76, 107, 109, 115, 125, 135, 146, 153, 182, 194, 230, 232, 244, 250, 274, 289, 300, 305, 329, 340, 355, 358]}, "(0, 0, ζ)": {"ζ = 0": [0, 0, 0, 98, 103, 118, 140, 148, 159, 165, 193, 206, 224, 233, 236, 246, 277, 280, 286, 293, 314, 330, 342, 384], "ζ = 1/8*": [10, 11, 22, 98, 103, 118, 140, 148, 158, 165, 193, 206, 224, 233, 236, 246, 277, 280, 286, 292, 314, 331, 342, 385], "ζ = 1/4*": [19, 20, 41, 99, 104, 116, 139, 147, 156, 163, 193, 206, 224, 234, 236, 247, 277, 280, 286, 290, 314, 331, 342, 388], "ζ = 3/8*": [26, 26, 54, 99, 104, 115, 138, 147, 155, 162, 192, 205, 225, 235, 237, 247, 277, 279, 286, 288, 313, 332, 342, 391], "ζ = 1/2": [28, 28, 59, 99, 104, 115, 138, 146, 154, 161, 192, 205, 225, 235, 237, 247, 277, 279, 286, 287, 313, 332, 342, 392]}}, "density_of_states": {"bin_width_cm-1": 20, "percent_of_modes": [0, 1, 4, 4, 5, 10, 8, 4, 6, 5, 1, 9, 8, 4, 10, 3, 6, 5, 4, 0]}, "mean_frequency_cm-1": 207, "mean_frequency_by_element_cm-1": {"V": 236, "Cl": 197}, "debye_temperature_of_the_mean_frequency_K": 396, "widest_gap_cm-1": 15, "branch_groups": [{"branches": 12, "range_cm-1": [0, 207], "kinetic_energy_percent": {"Cl": 78, "V": 22}}, {"branches": 4, "range_cm-1": [221, 258], "kinetic_energy_percent": {"Cl": 98}}, {"branches": 8, "range_cm-1": [273, 393], "kinetic_energy_percent": {"Cl": 59, "V": 41}}], "zero_point_energy_meV_per_atom": 38.4, "vibrational_free_energy_meV_per_atom": {"50 K": 38, "100 K": 35, "200 K": 19, "298 K": -8, "600 K": -129, "1000 K": -350}, "vibrational_entropy_J_per_K_mol_atoms": {"50 K": 3.0, "100 K": 9.4, "200 K": 21.2, "298 K": 29.8, "600 K": 46.4, "1000 K": 58.9}, "isochoric_heat_capacity_J_per_K_mol_atoms": {"50 K": 5.7, "100 K": 13.2, "200 K": 20.4, "298 K": 22.7, "600 K": 24.3, "1000 K": 24.7}, "isochoric_specific_heat_at_298_K_J_per_g_K": 0.576, "mean_on_site_force_constant_N_per_m": {"V": 204, "Cl": 97}, "rms_displacement_along_one_axis_at_298_K_Å": {"V": 0.114, "Cl": 0.132}, "rms_displacement_along_one_axis_at_0_K_Å": {"V": 0.046, "Cl": 0.058}, "rms_displacement_by_axis_at_298_K_Å": {"V": {"a": 0.103, "b": 0.103, "c": 0.125}, "Cl": {"a": 0.126, "b": 0.126, "c": 0.137}}}, "measured": ["The measured heat capacity is 23.3 J/(K·mol of atoms), at 298.15 K (quoted by the CRC Handbook of Chemistry and Physics, 2000).", "The measured standard entropy is 32.75 J/(K·mol of atoms), at 298.15 K (quoted by the CRC Handbook of Chemistry and Physics, 2000).", "A measured heat capacity is at constant pressure, and so tends to lie above one at constant volume. It also includes any share of the spins and of the conduction electrons.", "A measured entropy includes any share of the spins and of the conduction electrons, and what expansion adds, which a value at a fixed volume leaves out.", "Measured on VCl3 (R-3): heat capacity 93.2 J/(mol K) (298.15 K, evaluated compilation).", "Measured on VCl3 (R-3): standard entropy 31.3 cal/(mol K) (298 K).", "Measured on VCl3 (R-3): standard entropy 130 J/(mol K) (298.15 K)."], "structure": {"cell": {"a": 6.045, "b": 6.046, "c": 6.729, "alpha": 64.07, "beta": 63.37, "gamma": 61.17}, "sites": [["V", "2i", 0.1708, 0.171, 0.0005], ["Cl", "2i", 0.0661, 0.4189, 0.2364], ["Cl", "2i", 0.2229, 0.9326, 0.7671], ["Cl", "2i", 0.4251, 0.7763, 0.2366]], "relaxed_in": "r²SCAN+U+rVV10 (U = 1 eV on V)", "starting_structure": "a measured one from the Crystallography Open Database"}, "ground_state": {"method": "r²SCAN+U+rVV10", "program": "dft", "energy_above_hull_meV_per_atom": 0, "magnetic_order": "antiferromagnetic"}, "notes_on_the_results": {"notes": ["The zone's boundary is listed only where a wave doubles the cell. The softest mode there has 66% of its kinetic energy on Cl and 34% on V, and moves the atoms mostly along a.", "The displacements are rough, since they rest on long waves that slide layers, chains or molecules past one another.", "The forces are those of its calculated antiferromagnetic order at 0 K.", "Its d or f orbitals are ordered, and how its modes split depends on which of their states the search found.", "The remaining notes are on the crystal's structure and ground state.", "The crystal's relaxation began in space group R-3 with 8 atoms in the primitive cell, and didn't keep that symmetry."]}, "run_times": {"this_property": ["r²SCAN+U+rVV10 single point, 109 runs (spin-polarised): from 25 s (16 atoms, 96 k-points) to 2.5 min (32 atoms, 48 k-points) on 16 vCPUs, summing to 1.9 h.", "PBEsol+U single point, 4 runs (16 atoms, spin-polarised): from 9 s (18 k-points, light settings) to 27 s (32 k-points) on 4 vCPUs (AMD EPYC), summing to 63 s.", "PBEsol+U search for the lowest filling of the orbitals, 2 runs (16 atoms, spin-polarised, light settings): 9 s (6 k-points) and 59 s (12 k-points) on 4 vCPUs (AMD EPYC).", "PBEsol+U relaxation, 3 runs (16 atoms, spin-polarised): from 10 s (24 k-points, 2 steps) to 29 s (32 k-points, 11 steps) on 16 vCPUs (AMD EPYC), summing to 58 s.", "PBEsol+U single point with band energies, 2 runs (16 atoms, 90 k-points, spin-polarised): 15 s (bands at 15 k-points) and 21 s (bands at 103 k-points) on 16 vCPUs (AMD EPYC).", "PBEsol+U DFPT permittivity and Born charges with their ground state (16 atoms, 75 k-points, 144-point k-mesh for the field's response in a reduced basis, spin-polarised): 6.9 min on 16 vCPUs (AMD EPYC).", "phonopy, phonon spectrum and thermal properties from given force constants (8 atoms): 3 s on 4 vCPUs (AMD EPYC).", "phonopy, phonon density of states from given force constants (8 atoms): 2 s on 4 vCPUs (AMD EPYC).", "phonopy, phonon dispersion from given force constants (8 atoms): 2 s on 4 vCPUs (AMD EPYC).", "Together these used 33 vCPU-hours."]}}